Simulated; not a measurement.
{"formula": "La2O2(SO4)", "space_group": "I-42m", "property": "band gap", "method": {"name": "HSE06, without phonons or spin–orbit coupling, but for the values that name the coupling", "program": "dft"}, "notes": ["HSE06's band edges were sought on its k-mesh, at points where the ground state's bands lie at or near their edges, and where its own levels pointed to a narrower gap. So a place that symmetry doesn't fix is usually taken from those bands, and is only rough.", "Coordinates of k are in the reciprocal axes of the conventional cell."], "values": {"band_gap_eV": 6.73, "gap_type": "indirect", "valence_top_at": "near k = (0.3, 0.3, 0.67)", "conduction_bottom_at": "Γ", "least_direct_gap_eV": 6.79, "least_direct_gap_at": "near k = (0.34, 0.34, 1)", "band_gap_with_spin_orbit_eV": 6.73}, "measured": ["Measured on La2O2SO4 (monoclinic, C2/c): band gap 5.3 eV."], "structure": {"cell": {"a": 4.233, "c": 14.929}, "sites": [["La", "4e", 0, 0, 0.3281], ["S", "2a", 0, 0, 0], ["O", "4d", 0, 0.5, 0.25], ["O", "8i", 0.1988, 0.1988, 0.0582]], "relaxed_in": "r²SCAN", "starting_structure": "a guess, made by putting other elements into another crystal's structure, and relaxing or resizing it with learned potentials"}, "ground_state": {"method": "r²SCAN", "program": "dft", "energy_above_hull_meV_per_atom": 81, "band_gap_eV": 5.39, "magnetic_order": "none"}, "notes_on_the_results": {"notes": ["Spin–orbit coupling doesn't change the gap in r²SCAN on this structure, and so is taken not to change HSE06's.", "The remaining notes are on the crystal's structure and ground state.", "The crystal lies 81 meV per atom above another structure of this formula, one from the Materials Project in space group C2/c."], "on_the_method": {"known_error": "In our tests on 19 crystals other than halides to which it gave over 6 eV, HSE06 missed the measured gap, mostly an edge of absorption, by 0.65 eV on average, and was usually too narrow."}}, "run_times": {"this_property": ["HSE06 single point with band energies (9 atoms, 75 k-points, bands at 7 k-points): 15 s on 16 vCPUs (AMD EPYC).", "r²SCAN+SOC single point with band energies (9 atoms, 64 k-points, with a search for the band edges over many further k-points): 13 s on 16 vCPUs (AMD EPYC).", "Together these used 7.5 vCPU-minutes.", "Of these, the runs added for a study of the band edges with spin–orbit coupling (methods run: r²SCAN+SOC) used 3.5 vCPU-minutes.", "A calculation may also rest on runs that weren't added for it."]}}